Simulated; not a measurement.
{"material": "amorphous SiO₂/largely crystalline HfO₂ with an oxide layer of 50% Cs and 50% Te", "family": "dipole layers between amorphous silica and largely crystalline hafnia", "design": {"dopant": "Te", "codopant": "Cs", "share": 50}, "added_cations_1e14_per_cm2": {"Cs": 3.63, "Te": 3.63}, "method": "Learned potentials made this structure. NEP89 quenched the two films, and PET-MAD relaxed them, and then, with every mass set to 25 u, melted the middle of the stack at 5000 K, held it at 3200 K for 4.5 ps, cooled it to 1400 K in 9 ps and then to 100 K, and relaxed it. r²SCAN at 500 eV (PAW, Γ point, dipole correction) then relaxed it for up to 12 steps, towards 0.12 eV/Å. Atoms tagged 0 stayed where the potentials put them, and those tagged 2 moved as one body. The undoped stacks' and crystalline oxides' values were calculated beforehand in the DFT code, with the same PAW files. A threshold shift is the vacuum step of a blank, which is the same stack with a layer of HfO₂, less this stack's.", "check_against_measurements": "This method missed its check: for six elements, differences between mean shifts were 0.32 V off, where 0.25 was allowed and predicting no change gives 0.44. That supports a large change's direction, and not its size. The other quantities are unchecked. No measured shift was compared for Cs. No measured shift was compared for Te.", "limits": "There is no silicon channel, gate metal or fixed charge, and the layer was put at the interface by hand. The potentials have no explicit long-range electrostatics. PET-MAD's energies favour large dipoles more than r²SCAN's do, so it probably exaggerates differences between layers. The slab's free faces can set its gap. The melt's height is fixed by an assumed volume for each oxide, which the added thickness mostly repeats.", "note": "This is one small glass. Its step scatters from glass to glass by 0.6 to 1.2 V, depending on the layer, so only the mean of many is a prediction. A state's shares are as the DFT code divides it among the atoms, and another division would give other shares.", "zero_of_the_shifts": "The blank only adds HfO₂ to HfO₂, which should shift nothing, yet its vacuum step lies 0.26 ± 0.05 V from that of the stack with no layer, for an unknown cause. So the zero of these shifts is unsure by about that much, and those from the blank were mostly more negative than the measured ones.", "threshold_shift_of_all_cells_V": {"mean": -1.445, "standard_error": 0.093, "cells": 127, "mean_from_the_stack_with_no_layer": -1.183}, "r2SCAN": {"vacuum_step_hafnia_less_silica_eV": 0.533, "slab_gap_eV": 3.367, "highest_filled_state_shares": {"O": 0.84, "Si": 0.0, "Hf": 0.03, "Cs": 0.01, "Te": 0.12}, "lowest_empty_state_shares": {"O": 0.71, "Si": 0.25, "Hf": 0.0, "Cs": 0.02, "Te": 0.02}, "threshold_shift_V": -2.118, "largest_force_left_eV_per_angstrom": 0.553, "dopants": {"Cs": {"effective_coordination_number": 5.84, "oxygen_bond_angstrom": 3.08, "share_of_its_oxygens_on_Si": 0.48, "share_of_its_oxygens_on_Hf": 0.43}, "Te": {"effective_coordination_number": 3.21, "oxygen_bond_angstrom": 1.92, "share_of_its_oxygens_on_Si": 0.07, "share_of_its_oxygens_on_Hf": 0.79}}, "Si_O_Si_bridges": 47, "oxygens_on_one_Si": 2, "O_O_bonds": 0}, "structure_from_the_learned_potentials": {"cell_angstrom": [10.5, 10.5, 30.0], "elements": "O O Si O O O O Si O O O Si O O O Si O Si Si O O O O O O O Si O Si Si O O O Si O O Si O Si O Si O O O O Si O O Si O Si O O O O Si O O Si O O Si Si O O Si Si O Si Si O O O Hf O Hf O Hf Hf Hf Hf Hf O O O O O Hf O O O O O O O Hf O Hf O Hf O Hf O O Hf O Hf O Hf O O O Hf O O O O Hf O O O O O Hf O Hf Hf O O O Hf O Hf O O O O Hf O Hf O O O O O Cs Cs O Te O O O Cs O O O O Te Cs O Te Te", "tags": "011101100111100111110100110110010101000001100110000011000111101100001101111222121222221211121211222122211122121111222122121211211211111122222121111111111111111111", "positions_angstrom": [[8.967, 6.445, 8.11], [10.196, 9.904, 12.476], [1.254, 3.276, 11.809], [5.049, 6.745, 9.693], [9.405, 0.626, 7.996], [8.302, 5.67, 12.35], [9.167, 4.79, 10.16], [9.169, 3.607, 6.241], [5.308, 5.463, 5.282], [6.48, 1.675, 10.539], [8.261, 8.283, 12.727], [7.639, 7.092, 11.846], [3.718, 7.896, 11.652], [7.286, 8.563, 7.874], [1.901, 3.538, 7.523], [0.848, 0.226, 11.713], [7.734, 0.458, 12.66], [2.031, 4.317, 8.91], [9.762, 10.435, 9.373], [2.969, 9.415, 9.654], [4.008, 9.13, 7.363], [3.597, 4.721, 9.061], [6.119, 5.39, 7.715], [0.86, 5.498, 8.783], [4.685, 10.457, 11.35], [8.875, 9.978, 14.76], [3.455, 10.267, 8.358], [8.302, 2.931, 11.876], [3.453, 9.432, 11.196], [6.698, 5.622, 6.163], [3.082, 10.198, 5.201], [0.695, 0.133, 10.094], [2.336, 0.606, 7.534], [8.734, 9.766, 13.195], [7.866, 4.524, 5.816], [0.803, 1.766, 12.143], [9.377, 0.523, 6.369], [7.292, 7.122, 5.807], [1.704, 3.716, 5.92], [3.676, 7.601, 5.067], [1.979, 0.696, 5.939], [2.219, 9.961, 12.107], [6.067, 6.995, 12.154], [3.804, 6.419, 7.247], [4.608, 0.813, 8.881], [4.108, 3.692, 12.302], [8.785, 0.667, 10.4], [8.884, 2.026, 5.917], [8.414, 7.812, 8.784], [9.402, 3.874, 7.826], [4.685, 5.792, 8.438], [0.396, 0.261, 5.792], [1.541, 3.478, 10.217], [2.498, 3.672, 12.719], [2.661, 4.949, 5.357], [9.754, 5.168, 8.731], [0.123, 4.007, 5.559], [0.019, 4.243, 12.28], [7.809, 1.453, 11.382], [4.155, 5.248, 11.687], [7.863, 7.376, 10.267], [7.172, 8.71, 6.24], [9.009, 4.368, 11.69], [4.135, 2.58, 11.029], [8.358, 9.813, 5.871], [4.127, 9.036, 5.746], [3.829, 6.07, 5.664], [2.122, 2.226, 5.363], [4.748, 6.67, 11.288], [4.93, 1.304, 10.43], [5.762, 9.239, 5.574], [9.623, 8.828, 9.162], [0.309, 6.938, 20.982], [2.151, 9.4, 17.508], [3.935, 1.535, 21.043], [3.833, 9.412, 23.398], [0.332, 5.53, 24.878], [2.08, 1.575, 24.502], [4.249, 8.123, 19.524], [7.329, 4.168, 23.408], [5.484, 5.428, 20.7], [2.082, 6.827, 24.506], [9.071, 5.578, 22.927], [7.333, 7.976, 24.933], [9.069, 0.327, 22.915], [0.331, 7.973, 24.929], [4.014, 8.507, 17.317], [0.331, 4.164, 23.404], [3.925, 6.796, 21.091], [1.78, 2.022, 19.982], [3.763, 4.293, 21.26], [5.584, 8.297, 23.118], [1.063, 10.105, 19.0], [2.08, 5.577, 22.923], [0.606, 8.14, 17.38], [8.954, 0.233, 20.734], [7.329, 2.723, 24.931], [7.331, 9.414, 23.398], [9.078, 3.051, 23.115], [9.182, 5.642, 20.783], [9.08, 8.297, 23.114], [0.33, 9.413, 23.4], [7.326, 0.281, 24.873], [6.633, 9.19, 16.341], [5.553, 0.3, 20.79], [0.33, 9.762, 21.272], [9.077, 1.577, 24.501], [5.579, 3.051, 23.117], [2.225, 0.194, 20.62], [5.582, 5.58, 22.925], [5.588, 6.694, 19.195], [7.232, 0.931, 17.572], [0.057, 8.3, 19.404], [3.048, 2.749, 17.528], [3.832, 0.278, 24.871], [2.083, 3.048, 23.112], [0.331, 2.721, 24.924], [0.347, 3.245, 19.29], [5.578, 0.328, 22.913], [3.832, 7.972, 24.929], [9.087, 6.812, 19.082], [2.081, 8.298, 23.114], [4.59, 0.928, 15.998], [5.583, 6.827, 24.511], [8.558, 7.341, 15.86], [5.409, 10.292, 17.549], [5.579, 1.574, 24.501], [7.354, 4.842, 21.269], [8.947, 9.435, 19.303], [0.323, 0.28, 24.871], [3.645, 2.952, 19.628], [5.25, 1.556, 18.854], [2.123, 5.935, 20.8], [7.271, 9.738, 21.404], [5.848, 9.429, 19.308], [9.577, 1.79, 19.663], [7.328, 5.531, 24.889], [9.08, 6.828, 24.51], [3.828, 2.72, 24.931], [3.831, 4.164, 23.405], [2.078, 0.325, 22.918], [3.46, 10.301, 18.883], [3.831, 5.53, 24.88], [0.253, 4.345, 21.175], [3.882, 9.455, 21.244], [2.276, 5.676, 16.636], [5.823, 6.403, 15.775], [2.237, 7.599, 19.369], [7.032, 2.452, 18.789], [7.724, 4.55, 16.816], [2.136, 4.582, 19.3], [7.173, 1.603, 20.539], [0.813, 7.11, 11.627], [0.111, 3.736, 17.321], [5.068, 3.446, 13.488], [1.898, 0.367, 16.139], [5.433, 3.946, 19.325], [2.99, 1.891, 15.878], [7.239, 2.377, 14.977], [9.074, 4.383, 19.182], [9.284, 5.304, 17.421], [8.531, 9.053, 16.518]]}, "structure_after_r2SCAN": {"cell_angstrom": [10.5, 10.5, 30.0], "elements": "O O Si O O O O Si O O O Si O O O Si O Si Si O O O O O O O Si O Si Si O O O Si O O Si O Si O Si O O O O Si O O Si O Si O O O O Si O O Si O O Si Si O O Si Si O Si Si O O O Hf O Hf O Hf Hf Hf Hf Hf O O O O O Hf O O O O O O O Hf O Hf O Hf O Hf O O Hf O Hf O Hf O O O Hf O O O O Hf O O O O O Hf O Hf Hf O O O Hf O Hf O O O O Hf O Hf O O O O O Cs Cs O Te O O O Cs O O O O Te Cs O Te Te", "tags": "011101100111100111110100110110010101000001100110000011000111101100001101111222121222221211121211222122211122121111222122121211211211111122222121111111111111111111", "positions_angstrom": [[8.967, 6.445, 8.11], [10.145, 9.988, 12.529], [1.278, 3.298, 11.826], [5.021, 6.763, 9.673], [9.405, 0.626, 7.996], [8.322, 5.698, 12.337], [9.166, 4.773, 10.148], [9.169, 3.607, 6.241], [5.308, 5.463, 5.282], [6.412, 1.699, 10.593], [8.25, 8.318, 12.662], [7.634, 7.103, 11.821], [3.685, 7.864, 11.645], [7.286, 8.563, 7.874], [1.901, 3.538, 7.523], [0.821, 0.232, 11.736], [7.674, 0.478, 12.672], [2.024, 4.324, 8.926], [9.721, 10.448, 9.402], [2.934, 9.429, 9.636], [4.008, 9.13, 7.363], [3.601, 4.709, 9.03], [6.119, 5.39, 7.715], [0.86, 5.498, 8.783], [4.611, 10.433, 11.35], [8.769, 9.915, 14.787], [3.455, 10.267, 8.358], [8.293, 2.953, 11.859], [3.385, 9.387, 11.193], [6.698, 5.622, 6.163], [3.082, 10.198, 5.201], [0.645, 0.19, 10.115], [2.336, 0.606, 7.534], [8.673, 9.791, 13.216], [7.866, 4.524, 5.816], [0.883, 1.774, 12.165], [9.377, 0.523, 6.369], [7.292, 7.122, 5.807], [1.704, 3.716, 5.92], [3.676, 7.601, 5.067], [1.979, 0.696, 5.939], [2.157, 9.902, 12.115], [6.063, 7.0, 12.115], [3.804, 6.419, 7.247], [4.608, 0.813, 8.881], [4.119, 3.663, 12.26], [8.702, 0.683, 10.381], [8.884, 2.026, 5.917], [8.414, 7.812, 8.784], [9.402, 3.874, 7.826], [4.685, 5.792, 8.438], [0.396, 0.261, 5.792], [1.541, 3.479, 10.222], [2.522, 3.734, 12.725], [2.661, 4.949, 5.357], [9.754, 5.168, 8.731], [0.123, 4.007, 5.559], [0.021, 4.236, 12.3], [7.765, 1.48, 11.402], [4.217, 5.206, 11.64], [7.819, 7.359, 10.231], [7.172, 8.71, 6.24], [9.023, 4.384, 11.688], [4.034, 2.553, 10.986], [8.358, 9.813, 5.871], [4.127, 9.036, 5.746], [3.829, 6.07, 5.664], [2.122, 2.226, 5.363], [4.73, 6.663, 11.279], [4.877, 1.284, 10.454], [5.762, 9.239, 5.574], [9.594, 8.848, 9.161], [0.557, 6.292, 21.056], [2.431, 8.871, 17.573], [4.185, 0.879, 21.195], [4.088, 8.736, 23.496], [0.587, 4.854, 24.976], [2.335, 0.899, 24.6], [4.5, 7.474, 19.628], [7.584, 3.492, 23.506], [5.744, 4.79, 20.803], [2.336, 6.151, 24.604], [9.326, 4.902, 23.025], [7.588, 7.3, 25.031], [9.324, -0.349, 23.013], [0.586, 7.297, 25.027], [4.273, 7.949, 17.406], [0.586, 3.488, 23.502], [4.196, 6.157, 21.204], [2.047, 1.356, 20.085], [4.037, 3.648, 21.365], [5.839, 7.621, 23.216], [1.349, 9.447, 19.105], [2.335, 4.901, 23.021], [0.986, 7.537, 17.393], [9.224, -0.463, 20.816], [7.584, 2.047, 25.029], [7.586, 8.738, 23.497], [9.332, 2.375, 23.213], [9.464, 4.99, 20.863], [9.335, 7.621, 23.213], [0.585, 8.737, 23.498], [7.58, -0.395, 24.971], [6.925, 8.694, 16.55], [5.83, -0.356, 20.931], [0.577, 9.103, 21.355], [9.332, 0.901, 24.599], [5.834, 2.375, 23.215], [2.484, -0.456, 20.757], [5.837, 4.904, 23.023], [5.82, 6.045, 19.267], [7.447, 0.441, 17.653], [0.361, 7.638, 19.434], [3.383, 2.135, 17.638], [4.087, -0.398, 24.97], [2.338, 2.372, 23.21], [0.586, 2.045, 25.022], [0.615, 2.56, 19.416], [5.833, -0.348, 23.011], [4.086, 7.296, 25.027], [9.451, 6.131, 19.041], [2.336, 7.622, 23.212], [4.758, 0.309, 16.076], [5.838, 6.151, 24.609], [9.006, 7.233, 15.699], [5.62, 9.77, 17.719], [5.834, 0.898, 24.6], [7.624, 4.201, 21.303], [9.239, 8.787, 19.325], [0.578, -0.396, 24.969], [3.911, 2.289, 19.792], [5.555, 0.94, 19.058], [2.389, 5.298, 20.929], [7.542, 9.048, 21.479], [6.07, 8.808, 19.402], [9.794, 1.131, 19.721], [7.583, 4.855, 24.987], [9.335, 6.152, 24.609], [4.083, 2.044, 25.029], [4.086, 3.488, 23.504], [2.333, -0.351, 23.017], [3.719, 9.774, 18.945], [4.086, 4.854, 24.978], [0.468, 3.657, 21.27], [4.139, 8.805, 21.314], [2.825, 5.071, 16.929], [6.277, 5.977, 16.126], [2.505, 6.924, 19.477], [7.338, 1.863, 18.979], [8.219, 4.055, 16.781], [2.393, 3.931, 19.446], [7.46, 0.945, 20.676], [0.696, 7.018, 13.879], [0.484, 3.083, 17.432], [5.135, 3.321, 13.372], [2.06, -0.138, 16.22], [5.681, 3.311, 19.418], [3.204, 1.332, 15.994], [7.096, 2.115, 15.117], [9.415, 3.773, 19.212], [9.776, 4.68, 17.49], [8.788, 8.837, 16.554]]}, "run_times": ["melt and quench of 2 cells with the learned potential PET-MAD, 64 runs (162 atoms): 2,031 to 5,428 s each on 4 vCPUs (AMD EPYC, Intel Xeon).", "r²SCAN relaxation, 127 runs (162 atoms): 138 to 1,164 s each on 16 vCPUs (AMD EPYC, Intel Xeon).", "HSE06 single point, 4 runs (162 atoms): 661 to 1,314 s each on 16 vCPUs (AMD EPYC, Intel Xeon)."]}